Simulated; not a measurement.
{"formula": "ReB4", "space_group": "P6_3/mmc", "property": "relaxed structure and ground state", "method": {"name": "rev-vdW-DF2", "program": "VASP 6.6.1", "in_general": "The crystal is relaxed with density functional theory in VASP, a plane-wave PAW code, using rev-vdW-DF2, a nonlocal van der Waals functional, with spin. DFT starts from a learned potential's guess (PET-MAD or PET-OMat) where that lies near the starting structure, and from the starting structure too where the guess goes far. A few collinear magnetic orders are tried wherever a moment survives, and the relaxation keeps the starting symmetry unless such an order lowers it. All this is at 0 K, for perfectly ordered crystals, without zero-point energy, spin–orbit coupling or a Hubbard U. VASP gives the energies, forces and stresses, and our own optimiser moves the atoms and the cell, with the stress corrected for the finite cutoff."}, "values": {"volume_Å3_per_atom": 8.04, "density_g_per_cm3": 9.47, "formation_energy_eV_per_atom": -0.184, "band_gap_eV": 0.0, "magnetic_order": "none"}, "structure": {"cell": {"a": 2.93, "c": 10.823}, "sites": [["Re", "2c", "1/3", "2/3", 0.25], ["B", "4f", "1/3", "2/3", 0.0419], ["B", "4f", "1/3", "2/3", 0.6152]], "relaxed_in": "rev-vdW-DF2", "starting_structure": "a guess, made by putting its elements into the structure of WB4 from the Open Quantum Materials Database", "before_relaxation": {"space_group": "P6_3/mmc", "cell": {"a": 2.951, "c": 10.999}, "sites": [["Re", "2c", "1/3", "2/3", 0.25], ["B", "4f", "1/3", "2/3", 0.0454], ["B", "4f", "1/3", "2/3", 0.6109]]}}, "notes_on_the_results": {"notes": ["Relaxed ReB₄: space group P6_3/mmc, 10 atoms in the primitive cell, 8.04 Å³ per atom, 9.47 g/cm³", "Neighbours: Re has 8 B (6 at 2.23 and 2 at 2.25 Å) and 6 Re at 2.93 Å. B1 has 7 B (1 at 1.70, 3 at 1.87 and 3 at 1.92 Å) and 1 Re at 2.25 Å. B2 has 4 B (1 at 1.70 and 3 at 1.87 Å) and 3 Re at 2.23 Å.", "Formation energy: −0.184 eV per atom, from hcp Re (space group P6_3/mmc) and α-rhombohedral B (space group R-3m).", "Magnetism: no moments survive from a start with parallel spins.", "Band gap (rev-vdW-DF2): none, so it is a metal. The density of states at the Fermi level, averaged over about 0.1 eV, is 0.20 per eV per atom."]}, "run_times": {"this_calculation": ["The learned potential PET-MAD, first guess at the structure, which DFT may not use (10 atoms): 10 s on 4 vCPUs (AMD EPYC).", "VASP, rev-vdW-DF2 single point, 2 runs (10 atoms): 27 s (72 k-points, spin-polarised, light settings) and 55 s (784 k-points) on 16 vCPUs.", "The learned potential PET-OMat, finite-difference Hessian to precondition DFT's relaxation, 2 runs (10 atoms): 8 s each on 4 vCPUs (AMD EPYC).", "VASP, rev-vdW-DF2 relaxation, 2 runs (10 atoms): 2.2 min (300 k-points, 4 steps) and 2.4 min (784 k-points, 3 steps) on 16 vCPUs (AMD EPYC).", "VASP, rev-vdW-DF2 single point with band energies (10 atoms, 676 k-points, bands at 125 k-points): 2.9 min on 16 vCPUs (AMD EPYC).", "Together these used 2.4 vCPU-hours."]}}